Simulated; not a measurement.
{"material": "amorphous Hf₅₆Si₂₉Sc₁₅ oxide", "nominal_atomic_percent": {"Hf": 19.15, "O": 65.81, "Sc": 5.13, "Si": 9.91}, "how_its_cells_were_made": "The learned potential PET-MAD-S 1.6 cooled 6 melts of about 100 atoms (starting temperature 4300 to 4400 K) at 94 to 98 K/ps, with its pressure corrected to DFT's, to 45% of their starting temperature, and then to 300 K in a few ps. VASP, in r²SCAN+rVV10 without spin, then relaxed each glass's atoms and volume at 0 K. Springs kept the hot anions from pairing. So fast a quench leaves more disorder than a real glass has, and the composition may really crystallise or unmix.", "cells": 6, "density": {"method": "The volume that VASP's r²SCAN+rVV10 gave after the learned potential's quench.", "known_error": "It was 4% from the measured density (root mean square) in 45 oxide glasses and dense films.", "g_per_cm3": 6.5}, "thermal_conductivity": {"method": "Calculated by the harmonic theory of Allen and Feldman, in r²SCAN+rVV10 without spin, by our plane-wave PAW DFT code. That relaxed each cell's atoms again at its volume, to 0.003 eV/Å, and found its force constants by perturbation theory, at 500 eV and Γ. They were interpolated to 4×4×4 wavevectors, with the long-ranged forces of the Born charges. A mode's diffusivity sums its couplings to the others by the heat flux, and we gave that sum's delta function a Gaussian's standard deviation of 1.2 to 1.3 meV, which is four spacings of the lower half of the modes. The modes have Bose–Einstein statistics, and the structure is frozen at every temperature. Anharmonicity, the long free paths of sound waves, any electrons' heat and a film's interfaces are left out.", "known_error": "It usually reads low, and it failed its check on films. For about 55 bulk oxide glasses at room temperature, it gave a median 0.8 of the measured value, and 0.65 to 1.1 for eight in ten. About a quarter of those were measured as diffusivities, which we multiplied by our own heat capacities. For 19 oxide and nitride films the median was 0.8 too, but that range was 0.5 to 1.6, and it predicted the changes between one laboratory's films no better than assuming none. In–Zn and In–Ga–Zn oxides read 0.45 to 0.75, and no oxide of Hf or Zr could be checked. Other temperatures are nearly unchecked, and the cold values can be much lower still, as Si₃N₄'s was at 100 K.", "numerical_tests": "In tests on three to fourteen oxide cells each, other k-points, a higher cutoff or HSE06 moved the value at 300 K by under 2%. Twice the atoms moved Al₂O₃'s by 2%, and SiO₂'s by −1 ± 8%. VASP's force constants, with our own sum, agreed within 3% in two cells.", "cautions": ["Some of these results are doubtful; see the notes after them."], "at_300_k_w_per_m_k": 0.695, "its_standard_error_over_the_cells": 0.01, "by_cell_at_300_k_w_per_m_k": {"1": 0.678, "2": 0.684, "3": 0.659, "4": 0.68, "5": 0.728, "6": 0.738}, "thermal_diffusivity_at_300_k_mm2_per_s": 0.302, "by_temperature_w_per_m_k": {"100 K": 0.343, "150 K": 0.473, "200 K": 0.57, "250 K": 0.642, "300 K": 0.695, "400 K": 0.764, "500 K": 0.804, "600 K": 0.829}, "notes_on_the_results": {"cautions": ["In cell 2, some interpolated modes away from Γ are imaginary, and are left out."]}}, "minimum_thermal_conductivity": {"method": "Cahill and Pohl's formula, for comparison, with the speeds of sound from Voigt's averages of VASP's r²SCAN+rVV10 elastic constants. For those a learned potential proposed how the ions follow a strain.", "known_error": "For about 75 oxides and nitrides, the value at 300 K was a median 1.0 times the measured one, and 0.7 to 1.6 for eight in ten. Such cells' Young's moduli average about a fifth under the measured ones, so the speeds are probably a tenth low.", "longitudinal_and_transverse_speeds_km_per_s": [4.92, 2.66], "at_300_k_w_per_m_k": 0.94, "at_high_temperature_w_per_m_k": 1.0}, "thermodynamics": {"method": "Our harmonic sums over the same r²SCAN+rVV10 modes of our DFT code, at constant volume.", "known_error": "They weren't checked against measurements. They leave out anharmonicity, expansion, the glass transition and the configurational entropy.", "heat_capacity_j_per_g_k": {"100 K": 0.142, "150 K": 0.215, "200 K": 0.273, "250 K": 0.319, "300 K": 0.354, "400 K": 0.401, "500 K": 0.43, "600 K": 0.449}, "vibrational_entropy_at_300_k_j_per_k_and_mole_of_atoms": 18.2, "zero_point_energy_mev_per_atom": 78.6}, "vibrations": {"method": "Our sums over the same harmonic r²SCAN+rVV10 modes and Allen–Feldman diffusivities of our DFT code, with the cells pooled. A participation ratio is 1 where all atoms share a mode's energy equally.", "known_error": "They weren't checked against measurements. In four cells of various glasses, VASP's wavenumbers agreed within about 5 cm⁻¹ (root mean square). So small a cell describes the lowest band poorly, and overstates a localised mode's participation ratio.", "columns": ["per cent of the modes", "their mean diffusivity in mm²/s", "per cent of the conductivity at 300 K", "their mean participation ratio at Γ", "per cent of the infrared intensity at Γ, by the Born charges of every cell"], "by_wavenumber_per_cm": {"0 to 100": [8.5, 0.538, 21.2, 0.2, 0.6], "100 to 200": [16.4, 0.339, 24.9, 0.31, 3.8], "200 to 300": [14.9, 0.267, 16.6, 0.37, 10.3], "300 to 400": [13.6, 0.254, 12.9, 0.34, 16.2], "400 to 500": [12.8, 0.254, 10.5, 0.33, 17.0], "500 to 600": [10.7, 0.243, 7.1, 0.29, 12.8], "600 to 700": [6.0, 0.261, 3.5, 0.23, 7.3], "700 to 800": [4.6, 0.155, 1.3, 0.14, 5.5], "800 to 900": [4.3, 0.13, 0.7, 0.1, 8.6], "900 to 1000": [4.8, 0.159, 0.8, 0.11, 9.5], "1000 to 1100": [2.7, 0.192, 0.4, 0.08, 6.8], "1100 to 1200": [0.7, 0.064, 0.0, 0.03, 1.7], "1200 to 1300": [0.1, 0.047, 0.0, 0.03, 0.1]}}, "dielectric_response": {"method": "Perturbation theory in r²SCAN+rVV10 by our DFT code, on a shifted 2×2×2 mesh, with the ions' part from the harmonic modes at Γ. One soft mode can dominate that part in a cell, so these are medians over every cell.", "known_error": "These weren't themselves checked against measurements. In 356 oxide cells both constants were a median 2% above those of a method in VASP, whose static constant erred by about 25% against measured oxides. That one was 1.6 to 1.8 times too high for five of nine films with much La or Zr, and only 0.4 to 0.6 of the four highest measured constants, those of Nb₂O₅, SrTa₂O₆, LaLuO₃ and a bismuth borate.", "electronic_dielectric_constant": 3.63, "static_dielectric_constant": 13.8, "mean_born_charges_e": {"Hf": 4.8, "O": -2.21, "Sc": 3.75, "Si": 3.49}}, "run_times": ["r²SCAN+rVV10 relaxation, perturbation theory with a field and Allen–Feldman sums in our DFT code, 6 runs (97 to 102 atoms): 422 to 911 s each on 16 vCPUs (AMD EPYC)."]}